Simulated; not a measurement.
{"formula": "GdBi2O4Br", "space_group": "P4/mmm", "property": "band gap and magnetic moments under pressure", "method": {"name": "r²SCAN, from cells of slightly less and more volume with the shape and atoms relaxed, at 0 K", "program": "dft", "known_error": "In our tests of r²SCAN on nine mostly stiff crystals without moments, the gap's dE/d ln V was on average 1.0 eV from the measured one and its dE/dP 7 meV per GPa, though a soft crystal's error per GPa can be many times that, and those tests say nothing of a magnet's slopes."}, "notes": ["The slopes leave out spin–orbit coupling, which can change them.", "The remaining notes are on the crystal's structure and ground state.", "The gap in r²SCAN is typically 20 to 30% too narrow, by our tests.", "With spin–orbit coupling a gap in r²SCAN is usually too narrow, so it needn't be nearer the real one than the gap without.", "r²SCAN can choose the wrong magnetic order, or give one to a crystal that really has none."], "structure": {"cell": {"a": 3.904, "c": 9.291}, "sites": [["Gd", "1a", 0, 0, 0], ["Bi", "2h", 0.5, 0.5, 0.2694], ["O", "4i", 0, 0.5, 0.152], ["Br", "1b", 0, 0, 0.5]], "relaxed_in": "r²SCAN", "starting_structure": "a measured one from the Crystallography Open Database"}, "values": {"gap_slope_with_pressure_meV_per_GPa": -38.0, "gap_slope_with_log_volume_eV": 2.47, "least_direct_gap_slope_with_log_volume_eV": 2.16, "log_moment_slope_with_log_volume": 0.01, "hydrostatic_bulk_modulus_GPa": 65.2}, "ground_state": {"method": "r²SCAN", "program": "dft", "energy_above_hull_meV_per_atom": 0, "band_gap_eV": 1.76, "band_gap_with_spin_orbit_eV": 1.54, "magnetic_order": "antiferromagnetic"}, "notes_on_the_results": {"notes": ["With 2% less and more volume (steps of 0.02 in ln V), and the shape and atoms relaxed, in the same magnetic order, the pressure changes by +1.36 and −1.25 GPa, which is a bulk modulus of 65.2 GPa. Each 1% of volume changes a by 0.17% and c by 0.65%.", "The r²SCAN gap changes by −51 meV when squeezed and by +48 meV when stretched, so dE/d ln V is 2.47 eV and dE/dP is −38.0 meV per GPa.", "The least direct gap changes by −45 meV when squeezed and by +42 meV when stretched, so its dE/d ln V is 2.16 eV and its dE/dP is −33.1 meV per GPa.", "The integral of the spin density's size, which is 0.88 μB per atom, changes by −0.02% when squeezed and by +0.02% when stretched, so d ln m/d ln V is 0.01."]}, "run_times": {"this_property": ["r²SCAN relaxation in a fixed cell, 5 runs (16 atoms, 147 k-points, spin-polarised): from 11 s (1 step) to 24 s (4 steps) on 16 vCPUs (AMD EPYC), summing to 84 s.", "r²SCAN single point with band energies, 3 runs (16 atoms, 147 k-points, bands at 21 k-points, spin-polarised): 11 to 13 s each on 16 vCPUs (AMD EPYC), summing to 37 s.", "Together these used 32 vCPU-minutes."]}}